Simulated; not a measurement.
{"formula": "CaZnSn", "space_group": "P6_3/mmc", "property": "surface energy and work function", "of": {"face": "(0 0 0 1)", "termination": "half a plane of Ca, with ZnSn at 2.11 Å beneath it as cut"}, "method": {"name": "r²SCAN on a slab", "program": "dft", "known_error": "In our r²SCAN tests, work functions were 0.2 eV too low on average and up to 0.7 (37 faces of 16 crystals), and five elements' mean surface energies within 21% of measurement; compounds' are untested."}, "notes": ["The surface stress is rough: in our test on one face of a metal, it went from 0.8 to 1.9 N/m with the mesh and the thickness.", "The cut leaves half of one plane on each side, and a face that ends in a whole plane can have very different values.", "The cut breaks 16.8 Ca–Sn (3.36 Å) and 16.8 Ca–Zn (3.36 Å) bonds per nm², for the two new faces together.", "The slab is bare and stoichiometric. A learned potential (PET-OMat) chose its cut and starting positions, from which r²SCAN relaxed it, with its middle held. A reconstruction may have been missed, and no other thickness was tried.", "The values leave out spin–orbit coupling.", "The remaining notes are on the crystal's structure and ground state.", "A real form can lie above another if it is made at high pressure or temperature. DFT can also misrank two forms, as r²SCAN puts rutile above anatase, and hcp Co above bcc."], "caution": "Some of these results are doubtful; see the notes after them.", "values": {"surface_energy_J_per_m2": 0.79, "work_function_eV": 1.96, "tensile_surface_stress_averaged_over_directions_N_per_m": -0.5, "outer_atoms_move_out_from_slab_middle_A": {"Ca": -0.45}}, "structure": {"cell": {"a": 4.538, "c": 8.436}, "sites": [["Ca", "2a", 0, 0, 0], ["Zn", "2c", "1/3", "2/3", 0.25], ["Sn", "2d", "1/3", "2/3", 0.75]], "relaxed_in": "r²SCAN", "starting_structure": "a calculated one from the Materials Project", "slab": {"atoms": 24, "thickness_A": 16.9, "surface_cell": {"a": 4.54, "b": 7.86, "gamma": 90.0}}}, "ground_state": {"method": "r²SCAN", "program": "dft", "energy_above_hull_meV_per_atom": 24, "magnetic_order": "none"}, "notes_on_the_results": {"notes": ["Relaxed in a learned potential, the crystal itself gains a little by distorting, which may have lowered this surface energy by up to 0.06 J/m².", "Another cut of this face gives 1.07 J/m², as the mean of its two sides.", "The remaining notes are on the crystal's structure and ground state.", "The crystal lies 24 meV per atom above another structure of this formula, a measured one (COD 1527393) in space group P6_3mc."]}, "run_times": {"this_property": ["The learned potential PET-OMat, first guess at the structure, which DFT may not use (6 atoms): 11 s on 4 vCPUs (AMD EPYC).", "The learned potential PET-OMat, screening and relaxations of candidate slabs, 4 runs (at most 112 atoms): from 22 s (1 face) to 3.5 min (13 faces) on 16 vCPUs (Intel Xeon), summing to 5.5 min.", "r²SCAN relaxation in a fixed cell, 4 runs (cell with vacuum): from 21 s (12 atoms, 64 k-points, 5 steps) to 55 s (24 atoms, 40 k-points, 8 steps) on 16 vCPUs (AMD EPYC), summing to 2.8 min.", "r²SCAN single point, 3 runs (cell with vacuum): from 41 s (24 atoms, 84 k-points) to 46 s (42 atoms, 35 k-points) on 16 vCPUs (AMD EPYC), summing to 2.2 min.", "r²SCAN single point, 4 runs: from 15 s (6 atoms, 1,152 k-points) to 51 s (6 atoms, 1,428 k-points) on 4 vCPUs (AMD EPYC), summing to 2.6 min.", "r²SCAN single point with band energies (42 atoms, 35 k-points, bands at 14 k-points, cell with vacuum): 91 s on 16 vCPUs (AMD EPYC).", "r²SCAN relaxation in a fixed cell (24 atoms, 40 k-points, cell with vacuum, 6 steps): 2.1 min on 4 vCPUs (Intel Xeon Platinum 8488C).", "r²SCAN single point, 2 runs: 42 s (12 atoms, 672 k-points) and 2.0 min (24 atoms, 84 k-points, cell with vacuum) on 4 vCPUs (Intel Xeon).", "Together these used 3.7 vCPU-hours.", "These runs were for 5 cuts of its faces together."]}}